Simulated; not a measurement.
{"material": "P2₁/c Pt₅Se₄(10-2) on P6/mmm FeSn(10-10)", "family": "joints between two conductors", "design": {"substrate": "FeSn", "film": "Pt5Se4", "fit": 1}, "method": "One abrupt interface between two stoichiometric slabs in vacuum, at 0 K, with the film strained to the substrate. Indices are on the axes of each space group's standard setting. Each crystal was relaxed beforehand in r²SCAN+rVV10 in VASP. The learned potential PET-MAD ranked its faces and endings, and with D3 chose the arrangement, and but for magnetic metals and some other magnets set the film's thinning and inner displacements and each slab's far face, which DFT holds as they are. r²SCAN+rVV10 in our DFT code (PAW, 480 eV, dipole correction) relaxed up to 6 Å on each side of the interface, and the same atoms of each slab alone, for up to three pairs of endings. The values are those of the pair with the highest work of separation less the cost of its two cuts, which is the potential's less what the bare slabs gain in DFT.", "check_against_measurements": {"summary": "The works were compared with published values for 30 pairs. The 6 pairs of solid elements, whose values rest on estimated surface energies, were 0.27 J/m² off (root mean square), but the 24 of a metal on a carbide, nitride or boride, mostly measured as liquid drops and then raised by 28% (the median by which the solid metals' calculated surface energies exceed their liquids' measured surface tensions), were 1.3 J/m² too high on average, and their differences hardly beat predicting none (1.15 against 1.26 J/m²). The work functions of 41 faces, nearly all of elements, were 0.31 eV off, and 0.11 eV too low on average. Works between other compounds, and the distance, are unchecked. About a fifth of the library was added after this comparison: most of its magnets, ordered alloys and semimetals, every crystal of over 24 atoms, and those with Pr, Nd or a noble gas.", "properties": {"work of separation": {"bar": "missed, with an error in a change of 1.18 J/m², against a bar of 0.45 and 1.44 for predicting no change", "least_change_taken_as_resolved": "1.45 J/m²"}, "contact potential": {"bar": "missed, with an error in a change of 0.41 eV, against a bar of 0.30 and 0.82 for predicting no change", "least_change_taken_as_resolved": "0.45 eV"}}}, "warnings": ["r²SCAN often makes a magnetic metal's moments too large, as it may FeSn's.", "Nothing tests how far the two crystals would react in time, or whether this interface could be grown. Other faces, endings or oxygen contents can give very different values."], "substrate": {"formula": "FeSn", "space_group": "P6/mmm", "lattice_lengths_A": [5.29, 5.29, 4.48], "face": "(10-10)", "cells_in_the_ending": 1, "outer_planes_before_relaxing": "FeSn, Sn at 1.5 Å, Fe₂ at 2.3 Å", "on_the_relaxed_bare_face": "each element's outermost atom lies at a depth of 0.0 Å for Sn and 0.3 Å for Fe", "bare_work_function_eV": 4.45}, "film": {"formula": "Pt5Se4", "space_group": "P2_1/c", "lattice_lengths_A": [6.603, 4.636, 11.174], "face": "(10-2)", "cells_in_the_ending": 1, "outer_planes_before_relaxing": "Pt₂Se₂, Se₂ at 0.7 Å, Pt₂ at 1.1 Å, Pt₂ at 1.7 Å", "on_the_relaxed_bare_face": "each element's outermost atom lies at a depth of 0.0 Å for Se and 0.3 Å for Pt", "note": "The lattice lengths are the unstrained crystal's, and the bare levels the strained film's.", "bare_work_function_eV": 5.29}, "fit": "1 cell of Pt₅Se₄(10-2) on 3 of FeSn(10-10), with [010] along [0001], in 71.1 Å² and 108 atoms; the film is strained by +2.2% and −3.4% in the plane and +0.9% along its normal", "values": {"work_of_separation_J_per_m2": 1.51, "shortest_distance_across_A": 2.42, "contact_potential_eV": 0.84}, "standard_errors": {"work_of_separation_J_per_m2": 0.07, "contact_potential_eV": 0.07, "shortest_distance_across_A": 0.01}, "definitions": {"work_of_separation_J_per_m2": "The energy to part the interface into two relaxed slabs, with the film still strained.", "shortest_distance_across_A": "The shortest distance between an atom of the substrate and one of the film.", "contact_potential_eV": "The film's work function less the substrate's, on the bare faces that join.", "standard_errors": "Rough allowances for tied endings, a field in a slab, charge in r²SCAN's bands or a semimetal's gap on the k-mesh. They aren't statistical, and leave out the method's own error."}, "search": ["the learned potential PET-MAD, with D3's dispersion, relaxed 32 placings of 2 pairs of endings, and has a work of separation of 1.97 J/m² for this one", "FeSn ends, before relaxing and in one cell of its face, in FeSn, Sn at 1.5 Å, Fe₂ at 2.3 Å", "Pt₅Se₄ ends, before relaxing and in one cell of its face, in Pt₂Se₂, Se₂ at 0.7 Å, Pt₂ at 1.1 Å, Pt₂ at 1.7 Å", "the potential has no spin, and was given Cr in place of Fe", "in the search, magnetic FeSn kept its bulk's structure throughout"], "other_endings": ["in the same DFT with FeSn ending in Sn, Fe₂ at 0.8 Å, Sn at 1.5 Å, which ranks 0.23 J/m² behind: contact potential +0.98 eV and work of separation 1.38 J/m², with a bare work function of 4.32 eV for FeSn and Se–Fe nearest across (its joined cell's furthest atom, of Se, moved 1.26 Å; less sure, for a rearranged joined cell)", "another pair of endings ties with the first, in this ranking or in the potential's alone, so its values could have come first"], "bonding": "shortest distance across 2.42 Å (Se–Fe, the film's atom first); contacts within 1.17 times their covalent radii and 0.7 Å of both atoms' shortest: Se–Fe 2.8 per nm² at 2.42–2.48 Å, Pt–Fe 2.8 per nm² at 2.56–2.87 Å, Pt–Sn 4.2 per nm² at 2.58–2.84 Å, Se–Sn 2.8 per nm² at 2.88–2.92 Å", "magnetism": ["bulk FeSn is ferromagnetic, with 2.5 µB on Fe and 2.4 µB for each formula unit, which came lowest from 10 collinear starts in VASP's r²SCAN before it was relaxed, by 7 meV for each magnetic atom; longer and non-collinear orders weren't tried, and the real crystal's may differ", "in our DFT code's spheres, which differ from VASP's, its magnetic atoms nearest the interface have 2.6 µB on Fe, against 2.7 µB on Fe at the bare face; inside the slab they have 2.5 to 2.6 µB on Fe", "with spins started as in the bulk, the joined cell has 65.7 µB, and its parts 65.4"], "moments_of_the_structures_atoms_bohr_magnetons": [-0.05, 2.82, 2.82, -0.05, 2.6, -0.09, -0.06, 2.55, 2.55, -0.06, 2.53, -0.09, -0.06, 2.47, 2.59, -0.05, 2.62, -0.08, -0.05, 2.82, 2.82, -0.05, 2.6, -0.09, -0.06, 2.56, 2.55, -0.06, 2.51, -0.1, -0.06, 2.57, 2.55, -0.05, 2.64, -0.06, -0.05, 2.82, 2.82, -0.05, 2.6, -0.09, -0.06, 2.54, 2.54, -0.06, 2.53, -0.1, -0.06, 2.56, 2.49, -0.05, 2.6, -0.08, -0.0, 0.0, -0.01, 0.0, -0.0, 0.0, -0.0, 0.0, -0.01, 0.0, 0.0, -0.0, -0.0, 0.0, -0.0, -0.0, -0.0, 0.0, -0.0, 0.0, 0.0, -0.0, 0.0, -0.0, 0.0, -0.0, 0.0, -0.0, -0.0, -0.01, 0.01, -0.01, -0.01, 0.0, 0.0, -0.01, 0.0, -0.0, -0.0, 0.0, -0.0, -0.01, -0.01, -0.02, 0.01, -0.0, -0.02, -0.0, -0.01, -0.01, 0.05, 0.03, -0.0, -0.0], "structure": {"cell_A": [[4.48, 0.0, 0.0], [0.0, 15.87, 0.0], [0.0, 0.0, 40.32]], "symbols": "Sn Fe Fe Sn Fe Sn Sn Fe Fe Sn Fe Sn Sn Fe Fe Sn Fe Sn Sn Fe Fe Sn Fe Sn Sn Fe Fe Sn Fe Sn Sn Fe Fe Sn Fe Sn Sn Fe Fe Sn Fe Sn Sn Fe Fe Sn Fe Sn Sn Fe Fe Sn Fe Sn Se Se Pt Pt Se Se Pt Pt Pt Pt Pt Pt Se Se Pt Pt Se Se Se Se Pt Pt Se Se Pt Pt Pt Pt Pt Pt Se Se Pt Pt Se Se Se Se Pt Pt Se Se Pt Pt Pt Pt Pt Pt Se Se Pt Pt Se Se", "substrate_atoms": 54, "positions_from_the_learned_potential_A": [[2.24, 0.0, 6.74], [0.0, 1.32, 7.5], [0.0, 3.97, 7.5], [2.24, 2.64, 8.27], [0.0, 2.64, 9.79], [0.0, 5.29, 9.79], [2.24, 2.64, 11.32], [0.0, 3.97, 12.08], [0.0, 1.32, 12.08], [2.24, 5.29, 12.85], [0.0, 5.29, 14.38], [0.0, 2.64, 14.38], [2.24, 0.0, 15.9], [0.0, 1.32, 16.67], [0.0, 3.97, 16.67], [2.24, 2.64, 17.43], [0.0, 2.64, 18.96], [0.0, 0.0, 18.96], [2.24, 5.29, 6.74], [0.0, 6.61, 7.5], [0.0, 9.26, 7.5], [2.24, 7.94, 8.27], [0.0, 7.94, 9.79], [0.0, 10.58, 9.79], [2.24, 7.94, 11.32], [0.0, 9.26, 12.08], [0.0, 6.61, 12.08], [2.24, 10.58, 12.85], [0.0, 10.58, 14.38], [0.0, 7.94, 14.38], [2.24, 5.29, 15.9], [0.0, 6.61, 16.67], [0.0, 9.26, 16.67], [2.24, 7.94, 17.43], [0.0, 7.94, 18.96], [0.0, 5.29, 18.96], [2.24, 10.58, 6.74], [0.0, 11.9, 7.5], [0.0, 14.55, 7.5], [2.24, 13.23, 8.27], [0.0, 13.23, 9.79], [0.0, 15.87, 9.79], [2.24, 13.23, 11.32], [0.0, 14.55, 12.08], [0.0, 11.9, 12.08], [2.24, 15.87, 12.85], [0.0, 15.87, 14.38], [0.0, 13.23, 14.38], [2.24, 10.58, 15.9], [0.0, 11.9, 16.67], [0.0, 14.55, 16.67], [2.24, 13.23, 17.43], [0.0, 13.23, 18.96], [0.0, 10.58, 18.96], [1.27, 9.56, 33.58], [0.41, 1.64, 33.58], [3.57, 3.7, 33.21], [2.59, 11.62, 33.21], [4.29, 13.37, 33.05], [1.87, 5.45, 33.05], [2.61, 7.88, 32.38], [3.55, 15.82, 32.38], [2.05, 2.1, 31.81], [4.12, 10.03, 31.8], [1.09, 12.24, 31.21], [0.59, 4.31, 31.21], [4.03, 6.66, 30.84], [2.13, 14.59, 30.84], [0.54, 0.52, 30.3], [1.14, 8.45, 30.3], [2.45, 10.52, 30.06], [3.72, 2.58, 30.06], [1.39, 4.83, 28.9], [0.29, 12.77, 28.9], [3.45, 14.8, 28.71], [2.72, 6.86, 28.71], [4.37, 8.63, 28.21], [1.8, 0.69, 28.21], [2.7, 3.12, 27.75], [3.46, 11.06, 27.75], [1.96, 13.2, 27.16], [4.2, 5.26, 27.16], [1.23, 7.39, 26.57], [0.46, 15.33, 26.58], [4.03, 1.88, 26.11], [2.13, 9.82, 26.11], [0.49, 11.6, 25.61], [1.2, 3.64, 25.61], [2.52, 5.66, 25.46], [3.62, 13.63, 25.43], [1.47, 0.01, 24.17], [0.16, 7.93, 24.32], [3.4, 10.03, 24.05], [2.75, 2.09, 23.98], [4.34, 3.88, 23.47], [1.83, 11.82, 23.45], [2.89, 14.26, 23.01], [3.31, 6.18, 23.14], [1.83, 8.38, 22.66], [4.32, 0.6, 22.45], [1.18, 2.78, 21.75], [0.41, 10.58, 21.87], [4.26, 13.12, 21.29], [2.21, 5.05, 21.18], [0.49, 6.78, 21.08], [1.46, 14.88, 20.83], [2.77, 1.28, 20.69], [3.47, 8.79, 20.95]], "relaxed_positions_A": [[2.24, 0.0, 6.74], [0.0, 1.32, 7.5], [0.0, 3.97, 7.5], [2.24, 2.64, 8.27], [0.0, 2.64, 9.79], [0.0, 5.29, 9.79], [2.24, 2.64, 11.32], [0.0, 3.97, 12.08], [0.0, 1.32, 12.08], [2.24, 5.29, 12.85], [-0.02, 5.3, 14.36], [-0.02, 2.66, 14.38], [2.23, -0.01, 15.89], [-0.03, 1.33, 16.62], [-0.04, 3.97, 16.68], [2.19, 2.66, 17.48], [-0.05, 2.63, 18.78], [0.18, 0.03, 18.85], [2.24, 5.29, 6.74], [0.0, 6.61, 7.5], [0.0, 9.26, 7.5], [2.24, 7.94, 8.27], [0.0, 7.94, 9.79], [0.0, 10.58, 9.79], [2.24, 7.94, 11.32], [0.0, 9.26, 12.08], [0.0, 6.61, 12.08], [2.24, 10.58, 12.85], [0.0, 10.59, 14.36], [-0.0, 7.94, 14.39], [2.2, 5.29, 15.9], [-0.04, 6.59, 16.66], [-0.01, 9.33, 16.64], [2.21, 7.93, 17.46], [-0.03, 7.99, 18.7], [-0.33, 5.21, 19.09], [2.24, 10.58, 6.74], [0.0, 11.9, 7.5], [0.0, 14.55, 7.5], [2.24, 13.23, 8.27], [0.0, 13.23, 9.79], [0.0, 15.87, 9.79], [2.24, 13.23, 11.32], [0.0, 14.55, 12.08], [0.0, 11.9, 12.08], [2.24, 15.87, 12.85], [-0.01, 15.87, 14.35], [0.02, 13.22, 14.37], [2.25, 10.62, 15.9], [0.01, 11.93, 16.7], [0.0, 14.53, 16.62], [2.29, 13.25, 17.57], [0.05, 13.26, 18.85], [0.7, 10.64, 19.03], [1.31, 9.55, 33.52], [0.46, 1.63, 33.52], [3.62, 3.68, 33.15], [2.64, 11.61, 33.15], [4.34, 13.36, 32.99], [1.91, 5.43, 33.0], [2.66, 7.87, 32.32], [3.6, 15.81, 32.32], [2.1, 2.09, 31.75], [4.17, 10.02, 31.75], [1.14, 12.23, 31.15], [0.64, 4.29, 31.15], [4.08, 6.65, 30.78], [2.18, 14.58, 30.78], [0.59, 0.51, 30.24], [1.19, 8.44, 30.24], [2.49, 10.51, 30.0], [3.76, 2.57, 30.01], [1.44, 4.82, 28.84], [0.33, 12.76, 28.84], [3.49, 14.79, 28.66], [2.76, 6.85, 28.65], [4.41, 8.62, 28.16], [1.84, 0.68, 28.16], [2.74, 3.11, 27.69], [3.51, 11.05, 27.69], [2.01, 13.18, 27.1], [4.25, 5.25, 27.1], [1.27, 7.38, 26.52], [0.5, 15.32, 26.52], [4.08, 1.87, 26.05], [2.18, 9.81, 26.05], [0.53, 11.59, 25.56], [1.25, 3.63, 25.56], [2.59, 5.66, 25.39], [3.67, 13.61, 25.37], [1.51, -0.02, 24.18], [0.23, 7.91, 24.24], [3.47, 10.0, 23.99], [2.79, 2.06, 23.98], [4.39, 3.85, 23.44], [1.87, 11.79, 23.42], [2.86, 14.21, 22.98], [3.4, 6.21, 23.04], [1.89, 8.36, 22.58], [4.35, 0.51, 22.49], [1.26, 2.7, 21.83], [0.49, 10.54, 21.86], [4.23, 13.04, 21.24], [2.13, 5.05, 21.2], [0.51, 6.87, 20.94], [1.42, 14.83, 20.84], [2.76, 1.09, 20.75], [3.5, 8.85, 20.83]], "largest_force_eV_per_A": 0.057}, "notes_on_the_results": {"warnings": ["Real FeSn is an antiferromagnet, whose ferromagnetic layers alternate in direction."]}, "run_times": ["structure search with the learned potential PET-MAD and D3 (108 atoms): 167 s on 16 vCPUs (AMD EPYC).", "r²SCAN+rVV10 relaxation of a slab in our DFT code, 6 runs (54 to 108 atoms): 92 to 4,288 s each on 16 vCPUs (AMD EPYC).", "r²SCAN+rVV10 single point of a slab in our DFT code, 2 runs (108 atoms): 325 to 369 s each on 60 vCPUs (AMD EPYC).", "r²SCAN+rVV10 single point of a slab in our DFT code, 3 runs (54 atoms): 43 to 188 s each on 16 vCPUs (AMD EPYC)."]}